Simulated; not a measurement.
{"material": "amorphous Ti₅₇La₂₈Bi₉Pb₆ oxide", "family": "optical oxide films and glasses", "design": {"base": "Ti", "second": "La", "second_percent": 28, "third": "Pb", "third_percent": 6, "fourth": "Bi", "fourth_percent": 9}, "nominal_atomic_percent": {"Bi": 3.27, "La": 10.16, "O": 63.7, "Pb": 2.18, "Ti": 20.69}, "method": "One cell of this glass, which learned potentials quenched from the melt and DFT then relaxed. One cell's values scatter about the glass's. Springs kept the hot anions from pairing. So fast a quench leaves more disorder than a real glass has, and the composition may really crystallise or unmix. VASP then calculated the cells in r²SCAN+rVV10 at one k-point, without spin. A cell counts as relaxed if no force is over 0.15 eV/Å. A learned potential proposes how the ions follow a strain or a field, and directions in which it slides are pinned. That can leave one cell's modulus a fifth too high. The moduli are Voigt's averages, an upper bound. Neighbours are counted within 1.32 times the cation's usual distance to its three nearest anions, and their means are over the cations. The mean bond length averages each kind of bond's median. The formation energy is from the elements' crystals and molecules, whose runs had their own cutoff and k-meshes, with no correction. The electrons' responses are plain r²SCAN's. The spectrum is of independent electrons on a finer mesh, with the empty bands raised by HSE06's shift. Tauc's line is fitted where α is 30,000 to 200,000 per cm, and no gap is given where it ends well below the cells' lowest transitions. The index is at 633 nm, from ε∞ in a finite field, with that spectrum's dispersion.", "check_against_measurements": {"summary": "Against measurements on dense films and bulk glasses of oxides and oxynitrides, this method's mean error, and its root-mean-square error in a change, were: density 1% low and 5% (45 cases); Young's modulus 18% low and 21% (29 cases); index 1% high and 3% (34 cases); dielectric constant κ 3% low and 37% (76 cases); Tauc gap 13% low and 23% (31 cases, and 1 with no value). Over amorphous materials of all sorts, they were 1% high and 2% for 50 bond lengths, and 1% high and 13% for 53 coordination numbers. No formation energy or thermal conductivity was compared.", "properties": {"density": {"bar": "met", "least_change_taken_as_resolved": "12%"}, "Young's modulus": {"bar": "missed, with an error in a change of 21% (23% among films), against a bar of 11% and 64% for predicting no change", "least_change_taken_as_resolved": "26%"}, "refractive index": {"bar": "missed, with an error in a change of 4.1% among films, against a bar of 3.5% and 19% for predicting no change", "least_change_taken_as_resolved": "7%"}, "dielectric constant κ": {"bar": "missed, with an error in a change of 37% (45% among films), against a bar of 15% and 90% for predicting no change", "least_change_taken_as_resolved": "57%"}, "Tauc gap": {"bar": "missed, with an error in a change of 23%, against a bar of 9% and 39% for predicting no change", "least_change_taken_as_resolved": "26%"}, "mean bond length": {"bar": "missed, with an error in a change of 2.7% among films, against a bar of 2% and 22% for predicting no change", "least_change_taken_as_resolved": "4%"}, "mean coordination number": {"bar": "missed, with an error in a change of 13% (15% among films), against a bar of 10% and 69% for predicting no change", "least_change_taken_as_resolved": "17%"}}}, "atoms_in_the_cell": {"Bi": 4, "La": 10, "O": 65, "Pb": 2, "Ti": 21}, "density_g_per_cm3": 5.561, "youngs_modulus_gpa": 78.052, "mean_coordination": 6.054, "mean_bond_length_angstrom": 2.197, "formation_energy_ev_per_atom": -3.203, "static_dielectric_constant": 25.515, "refractive_index": 2.263, "tauc_gap_ev": 4.1, "bulk_modulus_gpa": 82.887, "shear_modulus_gpa": 29.058, "electronic_dielectric_constant": 4.857, "hse06_gap_between_levels_at_gamma_ev": 3.827, "failures": [], "structure_from_the_learned_potential": {"cubic_cell_side_angstrom": 11.181, "positions_angstrom": {"Bi": [[3.141, 10.611, 10.233], [3.599, 5.935, 5.469], [7.126, 4.085, 10.293], [6.951, 11.06, 10.276]], "La": [[2.645, 4.763, 1.708], [1.091, 7.641, 11.047], [0.634, 7.68, 7.217], [6.366, 0.005, 3.261], [7.133, 7.939, 5.041], [9.619, 5.744, 2.152], [5.156, 11.088, 6.891], [8.746, 7.61, 9.924], [6.756, 3.448, 5.843], [3.104, 4.494, 8.882]], "O": [[1.482, 6.446, 5.048], [7.808, 1.619, 4.425], [4.94, 7.138, 9.154], [8.602, 0.567, 2.032], [1.249, 0.012, 9.286], [7.033, 10.208, 5.799], [7.272, 0.276, 8.162], [1.992, 0.926, 0.612], [2.348, 9.452, 0.906], [7.259, 6.881, 2.89], [10.592, 1.302, 10.441], [7.666, 8.775, 8.231], [5.077, 4.762, 10.195], [5.74, 4.832, 4.308], [4.584, 1.886, 3.463], [5.335, 7.699, 6.662], [9.27, 8.783, 6.036], [4.828, 5.711, 1.658], [10.863, 8.667, 9.296], [7.617, 4.326, 2.063], [7.418, 5.9, 8.961], [10.502, 5.892, 11.154], [3.004, 6.12, 10.929], [3.082, 9.411, 6.634], [4.741, 9.842, 8.756], [11.033, 10.041, 0.359], [0.814, 9.157, 5.109], [10.511, 2.573, 4.252], [2.291, 0.834, 5.495], [3.98, 2.852, 0.987], [8.862, 10.215, 10.548], [1.42, 6.95, 2.095], [9.95, 3.231, 1.337], [7.223, 9.679, 1.18], [1.281, 3.67, 11.092], [9.939, 10.79, 7.94], [1.016, 5.796, 9.122], [2.909, 8.529, 3.709], [4.542, 11.053, 1.608], [2.342, 10.863, 3.01], [10.376, 7.424, 3.906], [2.877, 3.88, 5.368], [4.648, 8.302, 0.83], [7.377, 5.924, 6.45], [3.069, 1.966, 9.425], [5.535, 8.884, 3.119], [7.897, 1.763, 10.807], [10.969, 9.673, 2.703], [2.843, 6.658, 7.377], [0.428, 4.652, 2.724], [4.922, 4.948, 7.206], [9.434, 4.246, 9.297], [2.455, 8.61, 9.257], [8.545, 9.516, 3.422], [4.41, 10.609, 4.692], [9.345, 7.979, 1.104], [2.102, 2.548, 2.939], [9.896, 6.522, 7.742], [7.054, 3.31, 8.32], [10.125, 0.025, 4.973], [10.971, 1.077, 2.125], [9.074, 3.795, 6.526], [4.812, 2.081, 6.135], [0.729, 3.104, 8.723], [6.737, 6.901, 0.195]], "Pb": [[9.033, 2.12, 8.328], [0.3, 1.472, 6.31]], "Ti": [[9.329, 9.676, 1.505], [2.702, 10.081, 4.923], [9.498, 1.654, 0.689], [6.408, 8.146, 1.594], [10.7, 10.499, 9.627], [8.773, 5.172, 7.64], [3.471, 2.232, 4.913], [9.394, 1.14, 3.758], [6.297, 5.277, 2.675], [10.109, 9.271, 4.456], [4.825, 6.46, 10.976], [1.006, 10.806, 1.731], [3.822, 8.317, 8.078], [3.455, 1.524, 1.909], [0.28, 2.889, 2.727], [3.765, 9.403, 2.209], [1.394, 1.984, 10.039], [5.977, 6.315, 7.724], [8.324, 10.044, 7.225], [1.095, 7.605, 3.755], [0.003, 4.599, 9.957]]}}, "structure_relaxed_by_dft": {"cubic_cell_side_angstrom": 11.184, "positions_angstrom": {"Bi": [[3.151, 10.575, 10.274], [3.6, 5.907, 5.504], [7.169, 4.074, 10.274], [6.952, 11.03, 10.238]], "La": [[2.648, 4.76, 1.711], [1.109, 7.629, 11.052], [0.646, 7.69, 7.219], [6.377, 11.175, 3.274], [7.123, 7.922, 5.031], [9.604, 5.759, 2.167], [5.174, 11.044, 6.868], [8.776, 7.594, 9.934], [6.766, 3.447, 5.848], [3.097, 4.494, 8.881]], "O": [[1.453, 6.427, 5.076], [7.803, 1.607, 4.447], [4.944, 7.136, 9.164], [8.594, 0.582, 2.017], [1.275, 0.022, 9.302], [7.034, 10.184, 5.783], [7.295, 0.301, 8.116], [2.016, 0.918, 0.603], [2.36, 9.453, 0.924], [7.264, 6.866, 2.884], [10.569, 1.286, 10.401], [7.673, 8.812, 8.275], [5.104, 4.755, 10.171], [5.692, 4.898, 4.366], [4.557, 1.907, 3.493], [5.343, 7.694, 6.673], [9.268, 8.772, 6.032], [4.868, 5.649, 1.64], [10.891, 8.661, 9.289], [7.66, 4.271, 2.27], [7.439, 5.9, 8.954], [10.456, 5.928, 11.135], [3.026, 6.105, 10.948], [3.064, 9.391, 6.637], [4.771, 9.818, 8.75], [11.071, 9.997, 0.343], [0.796, 9.155, 5.09], [10.499, 2.566, 4.178], [2.275, 0.839, 5.502], [4.002, 2.839, 0.984], [8.891, 10.207, 10.573], [1.447, 6.941, 2.113], [9.921, 3.272, 1.255], [7.198, 9.708, 1.165], [1.245, 3.663, 11.112], [9.941, 10.78, 7.957], [1.02, 5.806, 9.165], [2.908, 8.529, 3.731], [4.526, 11.044, 1.658], [2.3, 10.855, 3.03], [10.385, 7.462, 3.862], [2.855, 3.843, 5.45], [4.657, 8.278, 0.861], [7.393, 5.916, 6.447], [3.044, 2.074, 9.397], [5.544, 8.869, 3.127], [7.892, 1.753, 10.755], [10.903, 9.789, 2.701], [2.842, 6.66, 7.405], [0.406, 4.661, 2.7], [4.922, 4.954, 7.2], [9.423, 4.243, 9.297], [2.487, 8.625, 9.298], [8.515, 9.544, 3.434], [4.384, 10.614, 4.675], [9.298, 7.995, 1.133], [2.071, 2.566, 2.88], [9.92, 6.513, 7.734], [7.078, 3.326, 8.287], [10.114, 0.049, 5.001], [10.97, 1.112, 2.011], [9.113, 3.801, 6.49], [4.839, 2.056, 6.175], [0.683, 3.117, 8.736], [6.758, 6.904, 0.183]], "Pb": [[9.072, 2.093, 8.329], [0.285, 1.656, 6.244]], "Ti": [[9.318, 9.705, 1.478], [2.671, 10.098, 4.94], [9.494, 1.666, 0.662], [6.427, 8.144, 1.582], [10.726, 10.493, 9.624], [8.792, 5.172, 7.615], [3.489, 2.206, 4.973], [9.377, 1.125, 3.747], [6.302, 5.256, 2.726], [10.097, 9.3, 4.454], [4.849, 6.424, 10.977], [1.016, 10.804, 1.707], [3.836, 8.316, 8.089], [3.45, 1.534, 1.928], [0.257, 2.898, 2.639], [3.79, 9.382, 2.253], [1.387, 1.985, 10.02], [5.99, 6.31, 7.739], [8.334, 10.038, 7.215], [1.099, 7.584, 3.78], [11.171, 4.607, 9.979]]}}, "run_times": ["melt and quench on the learned potential PET-MAD-S 1.6 (with VASP's single points, to correct its pressure), 6 runs (99 to 102 atoms): 4,873 to 7,603 s each on 4 vCPUs (AMD EPYC, Intel Xeon).", "r²SCAN+rVV10 relaxation in VASP, 6 runs (99 to 102 atoms): 535 to 1,393 s each on 16 vCPUs (AMD EPYC, Intel Xeon).", "r²SCAN response to a field in VASP, 4 runs (99 to 102 atoms): 1,566 to 2,298 s each on 16 vCPUs (AMD EPYC, Intel Xeon).", "r²SCAN response to a field in VASP (again, by damped steps, as the Born charges had missed their sum rule), 3 runs (99 to 102 atoms): 2,344 to 3,514 s each on 16 vCPUs (AMD EPYC, Intel Xeon).", "r²SCAN+rVV10 force constants in VASP, 4 runs (99 to 102 atoms): 1,014 to 1,534 s each on 16 vCPUs (AMD EPYC).", "r²SCAN+rVV10 elastic constants in VASP, 5 runs (99 to 102 atoms): 1,198 to 2,104 s each on 16 vCPUs (AMD EPYC, Intel Xeon).", "HSE06 levels in VASP, 4 runs (99 to 102 atoms): 349 to 848 s each on 16 vCPUs (AMD EPYC, Intel Xeon).", "r²SCAN optical spectrum in VASP, 4 runs (99 to 102 atoms): 609 to 1,315 s each on 16 vCPUs (AMD EPYC).", "r²SCAN+rVV10 elastic constants in VASP, with no result: 4,217 s on 16 vCPUs (AMD EPYC)."]}